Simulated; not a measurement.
{"material": "amorphous InGaZnO₄", "defect": "Ir in place of In", "method": "These results are calculated by density functional theory, in the hybrid HSE06 unless a key names another functional. The film is modelled by 6 periodic cells, with no surface, which were chosen from 8 for a low energy and a wide gap. First the learned potential PET-MAD-S 1.6 quenched them from the melt at about 60 K/ps, with springs to keep hot anions from pairing. r²SCAN then aged each by keeping whichever of over 100 local disturbances lowered it, and r²SCAN+rVV10 relaxed it to zero stress. Plain r²SCAN then relaxed its atoms once more. Each site is a random In atom of a cell. The film only relaxes about the defect, and isn't melted or annealed with it, so an impurity that was there during growth may be bonded otherwise. Our plane-wave PAW DFT code relaxed each charge at fixed volume and spin, first in r²SCAN (500 eV) from distorted starts and from the neighbouring charges' structures, and then in HSE06 (450 eV) from the best of those, at the k-point (¼, ¼, ¼), with Γ too for the band edges. Spin–orbit coupling and zero-point motion are left out. Charged cells have Kumagai and Oba's correction, and vertical levels that of Gake et al., both in our own code, with the film's dielectric constants from perturbation theory in r²SCAN, at Γ in one to three of its cells.", "known_error": "In our tests, mostly on vacancies, H and main-group guests in oxides and nitrides, a site's thermodynamic level in HSE06 moved by 0.05 eV in VASP at the same structures (root mean square), by 0.2 in a cell four times as large, and by 0.2 with 60% more starts, which moved a mean of six sites by 0.1. Most hardly moved, and a few by 1 eV or more. Those starts moved HSE06's vertical levels by 0.4 eV, and formation energies in both HSE06 and r²SCAN by 0.2, apart from two sites in Si₃N₄. Where we compared them, HSE06's gaps of such cells lay from about 1.5 eV under measured ones (SiO₂ and AlN) to about 1 over (Nb₂O₅), so whether a level near an edge is in a real film's gap isn't settled.", "check_against_measurements": "In HSE06, eleven vertical levels in amorphous oxides were 0.9 eV from measured absorption, photoemission and detrapping energies (root mean square), which misses our bar of 0.6, though an absorption also has the attraction that these leave out. The error in a change was 1.2 eV, against 2.1 for predicting none. HSE06's thermodynamic levels in two silicate glasses failed against redox potentials in melts: under 80% of pairs were in order, and changes were worse than predicting none. A melt compensates each charge and these cells don't, and the errors follow the defect's charge, by about 1 eV for each unit.", "definitions": "A level is the Fermi level at which two relaxed charges are equal in energy, whatever barrier lies between them. A vertical level keeps the atoms of its first charge, and has no attraction between electron and hole. Each method's edges are its own highest filled and lowest empty levels of the same cell with nothing added. They can be tail states, and they and the film's own traps can lie on the miscoordinated atoms that a fast quench leaves. U is the level at which a charge gains an electron less that at which it loses one. It is given only at sites where every carrier is on or beside the defect, and the spin on the Ir changes in both steps with no bond between anions made or broken, so its mean needn't be the difference of the mean levels. A carrier counts as spread if under about half of it lies in a sphere of 15 atoms' volume. So small a cell can't hold a shallow, hydrogen-like state. A state with no unpaired electron is spin-restricted. Each method has its own state of each charge, which is the lowest that it found, except that one with a spread carrier has to be 0.7 eV lower to count, and one with a carrier trapped elsewhere 0.5 eV. Charges that weren't tried can be lower, as the film itself can trap further carriers. A bond is any contact within 0.45 Å of the covalent radii's sum that no third atom bridges at over 80°. Formation energies have the Fermi level at the method's own valence edge, and exchange atoms with fcc Ir and tetragonal In. They leave out what the glass itself gained, where undoing the defect shows a gain. If the Ir held all the change, its formal valence would be the charge plus 3. An atom's spin or share is that in its Voronoi cell.", "charges_tried": ["+2", "+1", "0", "−1", "−2"], "site": "5 of 6", "place_angstrom": [4.73, 2.64, 8.94], "bonds_of_the_In_that_was_there_in_r2scan": "O at 2.04, O at 2.06, O at 2.11, O at 2.19, O at 2.21 Å", "the_host_cells_atoms_by_number_of_bonds_in_r2scan": {"Ga": {"4": 8, "5": 6, "6": 1}, "In": {"5": 9, "6": 6}, "O": {"3": 26, "4": 33, "5": 1}, "Zn": {"4": 9, "5": 6}}, "structure_before_relaxing_made_from_the_r2scan_host": {"lattice_angstrom": [[10.6, -0.059, 0.395], [-0.066, 11.175, 0.141], [0.393, 0.138, 10.858]], "positions_angstrom": {"Ga1": [1.38, 1.58, 4.5], "Ga2": [7.53, 7.0, 7.79], "Ga3": [9.62, 3.79, 11.62], "Ga4": [6.83, 8.03, 1.94], "Ga5": [9.24, 5.79, 5.77], "Ga6": [1.79, 3.6, 10.09], "Ga7": [7.7, 9.01, 9.91], "Ga8": [8.9, 9.95, 2.84], "Ga9": [10.63, 9.94, 10.48], "Ga10": [6.16, 10.02, 4.34], "Ga11": [10.18, 0.3, 7.82], "Ga12": [4.55, 5.73, 8.02], "Ga13": [0.6, 0.94, 1.08], "Ga14": [3.79, 7.86, 2.95], "Ga15": [2.96, 10.73, 3.1], "In16": [4.74, 8.88, 8.29], "In17": [4.04, 1.18, 6.01], "In18": [5.61, 6.95, 5.17], "In19": [6.97, 5.19, 2.85], "In20": [2.23, 6.42, 6.03], "In21": [8.05, 1.34, 9.71], "In22": [6.56, 4.03, 5.97], "In23": [10.04, 5.07, 8.82], "In24": [2.7, 0.05, 8.93], "In25": [8.59, 1.82, 3.44], "In26": [10.65, 8.45, 7.77], "In27": [0.81, 7.82, 3.64], "In28": [9.82, 7.12, 0.9], "In29": [0.23, 4.5, 3.02], "O30": [0.6, 2.84, 11.37], "O31": [8.21, 6.08, 9.19], "O32": [2.21, 4.14, 2.46], "O33": [0.51, 6.43, 2.05], "O34": [2.48, 11.25, 4.87], "O35": [0.88, 3.6, 8.49], "O36": [1.32, 8.24, 10.39], "O37": [10.33, 5.34, 10.89], "O38": [8.12, 6.76, 2.06], "O39": [5.58, 7.15, 3.04], "O40": [2.74, 2.77, 5.14], "O41": [0.54, 1.57, 6.31], "O42": [2.83, 6.67, 3.99], "O43": [5.39, 4.55, 9.18], "O44": [3.86, 10.44, 7.25], "O45": [8.47, 1.33, 7.61], "O46": [1.84, 1.09, 2.49], "O47": [6.68, 8.7, 5.5], "O48": [3.15, 2.37, 10.46], "O49": [8.86, 3.96, 2.55], "O50": [7.97, 11.05, 4.67], "O51": [1.2, -0.35, -0.07], "O52": [6.78, 8.56, 8.34], "O53": [3.13, 1.77, 7.86], "O54": [9.65, 8.81, 4.06], "O55": [5.58, 0.54, 4.77], "O56": [8.51, 3.34, 10.25], "O57": [6.19, 5.92, 7.02], "O58": [2.16, 9.14, 2.52], "O59": [5.65, 2.38, 6.96], "O60": [4.06, 10.01, 10.06], "O61": [4.07, 7.58, 6.56], "O62": [4.29, 9.35, 4.07], "O63": [10.51, 2.56, 4.36], "O64": [3.48, 7.29, 1.2], "O65": [7.12, 10.67, 10.28], "O66": [7.86, 2.65, 5.19], "O67": [10.95, 5.73, 5.14], "O68": [5.98, 4.92, 0.96], "O69": [9.68, 0.44, 2.34], "O70": [9.35, 9.18, 1.2], "O71": [4.34, 11.2, 1.99], "O72": [1.4, 8.38, 5.66], "O73": [4.21, 7.08, 9.25], "O74": [0.95, 6.62, 7.83], "O75": [9.0, 7.33, 6.73], "O76": [7.11, 1.85, 1.99], "O77": [5.32, 4.84, 4.45], "O78": [6.61, 8.07, 11.09], "O79": [1.01, 10.21, 8.31], "O80": [9.51, 10.02, 7.08], "O81": [9.87, 11.61, 9.85], "O82": [7.02, 9.69, 2.68], "O83": [9.47, 8.56, 9.65], "O84": [2.6, 5.19, 10.42], "O85": [4.55, 2.83, 2.53], "O86": [6.02, 1.85, 10.33], "O87": [9.13, 4.42, 7.02], "O88": [7.72, 5.6, 4.8], "O89": [3.25, 4.88, 7.04], "Zn90": [2.38, 8.95, 0.52], "Zn91": [7.26, 0.97, 6.08], "Zn92": [7.14, 4.77, 10.0], "Zn93": [3.66, 4.05, 3.83], "Zn94": [3.07, 9.4, 5.75], "Zn95": [8.57, 9.28, 5.63], "Zn96": [1.99, 3.18, 6.99], "Zn97": [5.28, 6.62, 10.97], "Zn98": [5.12, -0.26, 0.12], "Zn99": [5.55, 1.21, 2.92], "Zn100": [2.28, 5.76, 1.36], "Zn101": [5.82, 2.95, 1.01], "Zn102": [2.97, 2.49, 1.53], "Zn103": [9.54, 2.65, 6.36], "Zn104": [2.14, 6.77, 9.43], "Ir105": [4.73, 2.64, 8.94]}}, "gap_in_hse06_ev": 2.5, "gap_in_r2scan_ev": 1.34, "levels": [{"charges": "+2/+1", "above_valence_edge_in_hse06_ev": 0.89, "below_conduction_edge_in_hse06_ev": 1.61, "above_valence_edge_in_r2scan_ev": 0.28}, {"charges": "+1/0", "above_valence_edge_in_hse06_ev": 1.64, "below_conduction_edge_in_hse06_ev": 0.86, "above_valence_edge_in_r2scan_ev": 0.94}, {"charges": "0/−1", "above_valence_edge_in_hse06_ev": 2.94, "below_conduction_edge_in_hse06_ev": -0.44, "above_valence_edge_in_r2scan_ev": 2.0, "notes_on_hse06": ["Here it lies above the conduction edge, so charge −1 is at best metastable."]}, {"charges": "−1/−2", "above_valence_edge_in_hse06_ev": 3.05, "below_conduction_edge_in_hse06_ev": -0.54, "above_valence_edge_in_r2scan_ev": 2.19, "notes_on_hse06": ["Here it lies above the conduction edge, so charge −2 is at best metastable."]}], "vertical_levels": [{"from_charge": "+2", "to_charge": "+1", "above_valence_edge_in_hse06_ev": 1.71, "below_conduction_edge_in_hse06_ev": 0.79}, {"from_charge": "+1", "to_charge": "+2", "above_valence_edge_in_hse06_ev": 0.02, "below_conduction_edge_in_hse06_ev": 2.48}, {"from_charge": "+1", "to_charge": "0", "above_valence_edge_in_hse06_ev": 2.6, "below_conduction_edge_in_hse06_ev": -0.1, "notes_on_hse06": ["Here it lies within the conduction band."]}, {"from_charge": "0", "to_charge": "+1", "above_valence_edge_in_hse06_ev": 0.69, "below_conduction_edge_in_hse06_ev": 1.81}, {"from_charge": "−1", "to_charge": "0", "above_valence_edge_in_hse06_ev": 1.67, "below_conduction_edge_in_hse06_ev": 0.83}, {"from_charge": "−2", "to_charge": "−1", "above_valence_edge_in_hse06_ev": 1.91, "below_conduction_edge_in_hse06_ev": 0.59}], "u_by_charge_in_hse06_ev": {"+1": 0.75, "0": 1.3, "−1": 0.1}, "states_in_hse06": [{"charge": "+2", "unpaired_electrons": 2, "carriers": "on or beside the defect", "lowest_of_the_charges_tried_at_fermi_levels": "below 0.89 eV", "formation_energy_in_r2scan_ev": 2.54, "correction_included_in_hse06_ev": 0.56, "bonds_of_the_added_Ir": "O at 1.87, O at 1.88, O at 1.93, O at 1.94, O at 1.97 Å", "atoms_with_most_spin": [{"atom": "Ir105", "spin": 1.15}, {"atom": "O59", "spin": 0.2, "from_the_added_atom_angstrom": 1.9, "bonds": "Ir at 1.93, In at 2.24, In at 2.34 Å"}, {"atom": "O43", "spin": 0.17, "from_the_added_atom_angstrom": 1.9, "bonds": "Ir at 1.88, Ga at 1.92, Zn at 2.03 Å"}, {"atom": "O86", "spin": 0.16, "from_the_added_atom_angstrom": 1.9, "bonds": "Ir at 1.87, Zn at 2.03, In at 2.27 Å"}], "other_minima": [{"uncorrected_energy_over_this_in_hse06_ev": 0.34, "unpaired_electrons": 0}, {"uncorrected_energy_over_this_in_hse06_ev": 0.95, "unpaired_electrons": 4}], "unpaired_electrons_tried_in_either_method": [0, 2, 4], "starts": {"HSE06": 3, "r²SCAN": 19}, "largest_force_ev_per_angstrom": 0.044, "relaxed_positions_of_atoms_that_moved_over_0.15_angstrom": {"In18": [5.37, 6.92, 5.16], "O30": [0.76, 2.84, 11.32], "O42": [3.24, 6.54, 4.21], "O43": [5.43, 4.39, 9.09], "O48": [3.41, 2.55, 10.38], "O53": [3.27, 1.74, 7.98], "O59": [5.48, 2.59, 7.14], "O60": [4.02, 9.86, 10.06], "O65": [7.0, 10.81, 10.17], "O78": [6.51, 8.37, 11.14], "O86": [6.03, 2.32, 10.16], "O88": [7.9, 5.46, 4.76], "Zn91": [7.46, 0.78, 6.02], "Zn98": [5.16, -0.8, 0.29], "Zn101": [5.76, 3.05, 1.12]}}, {"charge": "+1", "unpaired_electrons": 1, "carriers": "on or beside the defect", "lowest_of_the_charges_tried_at_fermi_levels": "above 0.89 eV and below 1.64 eV", "formation_energy_in_r2scan_ev": 2.82, "correction_included_in_hse06_ev": 0.18, "bonds_of_the_added_Ir": "O at 1.90, O at 1.94, O at 1.96, O at 1.96, O at 2.05 Å", "atoms_with_most_spin": [{"atom": "Ir105", "spin": 0.64}, {"atom": "O86", "spin": 0.13, "from_the_added_atom_angstrom": 1.9, "bonds": "Ir at 1.90, Zn at 1.99, In at 2.22 Å"}, {"atom": "O59", "spin": 0.11, "from_the_added_atom_angstrom": 2.0, "bonds": "Ir at 1.96, In at 2.16, In at 2.28 Å"}], "other_minima": [{"uncorrected_energy_over_this_in_hse06_ev": 0.77, "unpaired_electrons": 3}], "unpaired_electrons_tried_in_either_method": [1, 3, 5], "starts": {"HSE06": 2, "r²SCAN": 14}, "largest_force_ev_per_angstrom": 0.025, "relaxed_positions_of_atoms_that_moved_over_0.15_angstrom": {"Ga12": [4.55, 5.55, 8.07], "O43": [5.44, 4.33, 9.13], "O48": [3.34, 2.45, 10.41], "O59": [5.47, 2.56, 7.08], "O60": [4.02, 9.85, 10.03], "O65": [7.02, 10.78, 10.19], "O78": [6.53, 8.29, 11.14], "O86": [6.04, 2.22, 10.18], "Zn91": [7.43, 0.82, 6.0], "Zn98": [5.11, -0.68, 0.21]}}, {"charge": "0", "unpaired_electrons": 0, "carriers": "on or beside the defect", "lowest_of_the_charges_tried_at_fermi_levels": "above 1.64 eV", "formation_energy_in_r2scan_ev": 3.77, "bonds_of_the_added_Ir": "O at 1.94, O at 1.98, O at 2.02, O at 2.06, O at 2.07 Å", "other_minima": [{"uncorrected_energy_over_this_in_hse06_ev": 0.55, "unpaired_electrons": 2}], "unpaired_electrons_tried_in_either_method": [0, 2, 4], "starts": {"HSE06": 3, "r²SCAN": 15}, "largest_force_ev_per_angstrom": 0.009, "relaxed_positions_of_atoms_that_moved_over_0.15_angstrom": {"Ga3": [9.84, 3.8, 11.59], "Ga6": [1.97, 3.56, 9.98], "Ga12": [4.61, 5.49, 8.14], "In19": [7.05, 4.9, 2.83], "O30": [0.78, 2.81, 11.27], "O38": [8.1, 6.62, 2.09], "O43": [5.56, 4.21, 9.07], "O48": [3.3, 2.34, 10.44], "O49": [9.12, 3.96, 2.52], "O50": [8.09, 11.13, 4.51], "O56": [8.63, 3.28, 10.33], "O61": [4.1, 7.71, 6.45], "O69": [9.49, 0.57, 2.1], "O73": [4.32, 6.96, 9.22], "O76": [6.95, 2.62, 2.44], "O85": [4.37, 2.83, 2.52], "O86": [6.01, 2.03, 10.28], "Zn92": [7.21, 4.63, 10.06], "Zn99": [5.53, 1.4, 3.03], "Zn101": [5.53, 3.05, 0.98], "Zn102": [2.78, 2.49, 1.56], "Ir105": [4.63, 2.46, 8.87]}}, {"charge": "−1", "unpaired_electrons": 1, "carriers": "on or beside the defect", "formation_energy_in_r2scan_ev": 5.77, "correction_included_in_hse06_ev": 0.06, "bonds_of_the_added_Ir": "O at 1.99, O at 2.07, O at 2.08, O at 2.13, O at 2.19 Å", "atoms_with_most_spin": [{"atom": "Ir105", "spin": 0.65}, {"atom": "O53", "spin": 0.11, "from_the_added_atom_angstrom": 2.0, "bonds": "Zn at 1.98, Ir at 1.99, In at 2.13, In at 2.13 Å"}], "other_minima": [{"uncorrected_energy_over_this_in_hse06_ev": 0.92, "unpaired_electrons": 3, "carriers": "some away from the defect"}], "unpaired_electrons_tried_in_either_method": [1, 3], "starts": {"HSE06": 2, "r²SCAN": 19}, "largest_force_ev_per_angstrom": 0.016, "relaxed_positions_of_atoms_that_moved_over_0.15_angstrom": {"Ga3": [9.83, 3.81, 11.59], "Ga6": [1.97, 3.53, 9.96], "Ga12": [4.6, 5.46, 8.17], "In19": [7.05, 4.89, 2.84], "In22": [6.46, 3.96, 6.09], "O30": [0.76, 2.8, 11.26], "O43": [5.55, 4.2, 9.04], "O49": [9.1, 3.97, 2.52], "O56": [8.65, 3.3, 10.31], "O59": [5.64, 2.19, 7.04], "O61": [4.11, 7.7, 6.44], "O69": [9.48, 0.56, 2.16], "O76": [6.94, 2.61, 2.48], "O85": [4.36, 2.87, 2.48], "O86": [6.1, 1.98, 10.37], "Zn92": [7.18, 4.61, 10.0], "Zn98": [5.02, -0.12, -0.01], "Zn99": [5.48, 1.4, 2.98], "Zn101": [5.55, 3.07, 0.96], "Zn102": [2.78, 2.47, 1.56], "Ir105": [4.63, 2.22, 8.92]}}, {"charge": "−2", "unpaired_electrons": 0, "carriers": "on or beside the defect", "formation_energy_in_r2scan_ev": 7.96, "correction_included_in_hse06_ev": 0.4, "bonds_of_the_added_Ir": "O at 2.06, O at 2.06, O at 2.11, O at 2.11, O at 2.32, Zn at 2.63 Å", "other_minima": [{"uncorrected_energy_over_this_in_hse06_ev": 0.05, "unpaired_electrons": 0}, {"uncorrected_energy_over_this_in_hse06_ev": 0.56, "unpaired_electrons": 2, "carriers": "some away from the defect"}], "unpaired_electrons_tried_in_either_method": [0, 2, 4], "starts": {"HSE06": 3, "r²SCAN": 17}, "largest_force_ev_per_angstrom": 0.025, "relaxed_positions_of_atoms_that_moved_over_0.15_angstrom": {"Ga2": [7.59, 7.0, 7.98], "Ga3": [9.97, 3.78, 11.59], "Ga4": [6.83, 7.89, 2.02], "Ga6": [2.12, 3.58, 9.99], "Ga7": [7.67, 9.16, 10.0], "Ga12": [4.63, 5.57, 7.87], "Ga13": [0.5, 0.83, 1.04], "In16": [4.78, 8.71, 8.15], "In17": [4.03, 1.0, 5.94], "In18": [5.87, 6.83, 5.13], "In19": [7.08, 4.79, 2.71], "In22": [6.31, 3.76, 6.33], "In24": [2.94, -0.04, 8.89], "In25": [8.55, 1.88, 3.62], "In29": [0.21, 4.57, 3.19], "O30": [0.91, 2.76, 11.28], "O31": [8.18, 5.88, 9.25], "O32": [2.11, 4.22, 2.59], "O35": [1.07, 3.64, 8.51], "O37": [10.53, 5.38, 10.88], "O38": [8.07, 6.57, 1.98], "O43": [5.59, 4.07, 8.36], "O44": [3.88, 10.29, 7.15], "O45": [8.63, 1.34, 7.73], "O46": [1.68, 0.98, 2.51], "O48": [3.6, 2.63, 10.6], "O49": [9.16, 3.93, 2.48], "O50": [7.88, 11.16, 4.78], "O53": [3.12, 1.74, 7.71], "O54": [9.68, 8.97, 4.1], "O55": [5.39, 0.57, 4.44], "O56": [8.88, 3.31, 10.23], "O57": [6.31, 6.05, 7.02], "O59": [5.71, 1.72, 7.09], "O60": [4.04, 9.61, 9.97], "O61": [4.11, 7.54, 6.42], "O65": [7.08, 10.82, 10.4], "O66": [7.83, 2.71, 5.44], "O68": [5.9, 4.96, 0.72], "O69": [9.46, 0.54, 2.23], "O71": [4.3, 11.31, 1.82], "O73": [4.34, 6.86, 9.15], "O76": [6.98, 2.64, 2.51], "O77": [5.28, 4.69, 4.75], "O85": [4.32, 2.96, 2.44], "O86": [6.33, 2.38, 10.21], "O87": [9.29, 4.45, 7.05], "O88": [7.75, 5.64, 4.62], "Zn91": [7.35, 0.91, 6.29], "Zn92": [7.12, 4.35, 9.83], "Zn98": [4.84, -0.13, -0.24], "Zn99": [5.47, 1.44, 2.7], "Zn101": [4.92, 3.29, 0.66], "Zn102": [2.61, 2.49, 1.73], "Ir105": [4.75, 1.98, 8.95]}}]}